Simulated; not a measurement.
{"formula": "Zr3NiIr2GaAl2", "space_group": "Amm2", "property": "surface energy and work function", "of": {"face": "(0 1 1)", "terminations": ["half a plane of Ga, with ZrNiAl at 1.54 Å beneath it as cut", "half a plane of Ga, with Ir at 0.53 Å beneath it as cut"]}, "method": {"name": "r²SCAN on a slab", "program": "dft", "known_error": "In our r²SCAN tests, work functions were 0.2 eV too low on average and up to 0.7 (37 faces of 16 crystals), and five elements' mean surface energies within 21% of measurement; compounds' are untested."}, "notes": ["The slab has no spin, so any moment that Ni would take up at the face is left out.", "The surface stress is rough: in our test on one face of a metal, it went from 0.8 to 1.9 N/m with the mesh and the thickness.", "The cut leaves half of one plane on each side, and a face that ends in a whole plane can have very different values.", "The cut breaks 12.2 Zr–Ga (3.00 to 3.02 Å), 8.2 Zr–Al (3.05 Å), 8.2 Zr–Ir (2.78 Å), 4.1 Ir–Al (2.71 Å), 4.1 Ir–Ga (2.74 Å), 4.1 Ni–Ga (2.48 Å) and 4.1 Zr–Ni (2.84 Å) bonds per nm², for the two new faces together.", "The slab's two sides differ, so its energy and stress are their means, and any pair of numbers is in the order of the terminations.", "The slab is bare and stoichiometric. A learned potential (PET-OMat) chose its cut and starting positions, from which r²SCAN relaxed it, with its middle held. A reconstruction may have been missed, and no other thickness was tried.", "The values leave out spin–orbit coupling."], "values": {"mean_surface_energy_J_per_m2": 2.1, "work_function_eV": [4.27, 4.34], "mean_tensile_surface_stress_averaged_over_directions_N_per_m": 0.9, "outer_atoms_move_out_from_slab_middle_A": [{"Ga": -0.34}, {"Ga": -0.03}]}, "structure": {"cell": {"a": 3.458, "b": 12.253, "c": 7.122}, "sites": [["Zr", "2a", 0, 0, 0], ["Zr", "4d", 0, 0.2002, 0.3921], ["Ni", "2a", 0, 0, 0.5944], ["Ir", "4e", 0.5, 0.1685, 0.0907], ["Ga", "2b", 0.5, 0, 0.3445], ["Al", "4e", 0.5, 0.1231, 0.7193]], "relaxed_in": "r²SCAN", "starting_structure": "a calculated one from the Open Quantum Materials Database", "slab": {"atoms": 54, "thickness_A": 18.5, "surface_cell": {"a": 3.46, "b": 14.17, "gamma": 90.0}}}, "ground_state": {"method": "r²SCAN", "program": "dft", "energy_above_hull_meV_per_atom": 19, "magnetic_order": "none"}, "notes_on_the_results": {"notes": ["Another cut of this face gives 2.1 J/m², as the mean of its two sides."]}, "run_times": {"this_property": ["The learned potential PET-OMat, first guess at the structure, which DFT may not use (9 atoms): 7 s on 4 vCPUs (Intel Xeon).", "The learned potential PET-OMat, screening and relaxations of candidate slabs, 3 runs (at most 112 atoms): from 40 s (1 face) to 5.3 min (12 faces) on 16 vCPUs, summing to 6.7 min.", "r²SCAN relaxation in a fixed cell, 5 runs (cell with vacuum): from 73 s (54 atoms, 33 k-points, 6 steps) to 3.0 min (45 atoms, 25 k-points, 7 steps) on 16 vCPUs, summing to 9.4 min.", "r²SCAN single point, 10 runs: from 38 s (9 atoms, 1,408 k-points) to 2.5 min (54 atoms, 64 k-points, cell with vacuum) on 16 vCPUs, summing to 13 min.", "Together these used 7.8 vCPU-hours.", "These runs were for 5 cuts of its faces together."]}}